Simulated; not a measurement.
{"material": "amorphous B₁O₁.₀₉N₀.₂₇ on monolayer MoS₂", "family": "amorphous insulators on monolayer channels", "design": {"channel": "MoS2", "host": "B", "guest": null, "share": 0.5, "nitrogen": 0.2}, "what": "one periodic stack of amorphous B₁O₁.₀₉N₀.₂₇ and monolayer MoS₂, with two interfaces", "formula": "Mo12B64H8N18O73S24", "method": "A stack is periodic, with one perfect trigonal prismatic sheet of 12 formula units between the two faces of a film of the insulator. The film was melted and quenched alone by the learned potential PET-MAD, with every mass set to 25 u, and four hydrogens on each face, which extra anions balance (two H₂O in an oxide). Restraints kept it within 21 Å, the anions apart, and each hydrogen on an anion near its face. That potential, with D3's dispersion, laid the sheet on the film and set the stack's height. Then r²SCAN+rVV10 relaxed its atoms for up to about eight steps at Γ, and r²SCAN at one other k-point lined up the sheet and the film's middle by the potentials at their atoms. The insulator's edges are medians over 6 cells of the glass alone, which PET-MAD quenched and r²SCAN relaxed. They are from PBE0 with 1/ε∞ of exact exchange, in one snapshot of PET-MAD's zero-point and 300 K vibrations. The sheet is cut from the 2H crystal, as r²SCAN+rVV10 relaxes that. Its edges are the free sheet's in HSE06, each moved as spin–orbit coupling moves r²SCAN's. The code is our DFT code, but for the crystal, the spin–orbit shifts and the glass's ε∞, which are VASP's.", "check_against_measurements": {"summary": "This method failed its check, against 20 barriers for holes by photoemission on MoS₂ and WS₂ of one or more layers. A change of insulator was 1.31 eV off (root mean square), where 0.5 was allowed and predicting no change gives 1.28. The values were 1.0 eV off, and the worst, one each of TiO₂ and ZnO, 2.5 eV. Three changes of channel on silica were 0.95 eV off, against 0.57. Six conduction edges by internal photoemission were from 0.4 eV too low to 1.4 eV too high. These figures are from before hydrogen was tethered to the anions in the melt. The channel's gap, which the barrier for electrons subtracts, is unchecked, as are the density, the permittivity and the bonds.", "properties": {}}, "caveats": ["The barriers rest on the dipoles of the film's faces, which the potential and the assumed amount of hydrogen set, and the standard errors leave that out. The potential feels no long-range field, and nothing keeps a film unpolarised. So a stack's barriers are for the film's middle, between faces whose own can differ by 2 eV. An insulator that is grown on a sheet may meet it quite differently, and its screening of the sheet's gap isn't included.", "A stack has a gap if r²SCAN gives it over 0.3 eV at its one k-point. The others are averaged in, and the mean is unsound if they are the majority.", "By our own rule, a cell is partly crystallised if its cations' strongest Bragg peak is over half a perfect crystal's. Glassy ones have 0.15 to 0.4 of it, and some lie between.", "The hybrid's gaps of these glasses can miss those of real films by about 2 eV either way. Silica's is 9.9 eV against a measured 8.9 (Afanas'ev and Stesmans, 2000).", "The quick quench leaves defects in some films, such as molecules of water, or silicon with under four anions."], "this_stack": {"electron_barrier_ev": 3.298, "hole_barrier_ev": 2.983, "r2scan_gap_at_one_k_point_ev": 1.968}, "mean_of_all_stacks": {"electron_barrier_ev": 3.092, "hole_barrier_ev": 3.188, "percent_with_a_gap": 93.75}, "partly_crystallised": false, "strongest_bragg_peak_of_the_cations": 0.131, "closest_pair_across_without_hydrogen": {"atoms": "S–O", "angstrom": 3.23}, "hydrogens_on_no_anion": 0, "quench_ps": 15.0, "structure_from_learned_potential": {"lattice_angstrom": [[11.0, 0.0, 0.0], [-5.5, 9.526, 0.0], [0.0, 0.0, 28.329]], "sites_fractional": [["Mo", 0.1638, 0.6622, 0.0609], ["S", 0.831, 0.3292, 0.006], ["S", 0.8312, 0.3293, 0.1158], ["Mo", 0.3307, 0.9958, 0.0612], ["S", 0.9978, 0.6627, 0.0061], ["S", 0.998, 0.6623, 0.1159], ["Mo", 0.1639, 0.1616, 0.0614], ["S", 0.8304, 0.8282, 0.0071], ["S", 0.8322, 0.8301, 0.1163], ["Mo", 0.3306, 0.4951, 0.0615], ["S", 0.998, 0.1617, 0.0063], ["S", 0.9978, 0.163, 0.1161], ["Mo", 0.4971, 0.8293, 0.0614], ["S", 0.1647, 0.4955, 0.0061], ["S", 0.1633, 0.4956, 0.1159], ["Mo", 0.4974, 0.3282, 0.0615], ["S", 0.1644, 0.9958, 0.0064], ["S", 0.1644, 0.9957, 0.1163], ["Mo", 0.6646, 0.6619, 0.062], ["S", 0.3309, 0.3282, 0.007], ["S", 0.3306, 0.3286, 0.1164], ["Mo", 0.8319, 0.9963, 0.0613], ["S", 0.499, 0.6628, 0.0073], ["S", 0.4969, 0.6626, 0.1166], ["Mo", 0.6644, 0.1633, 0.0609], ["S", 0.3307, 0.8293, 0.0063], ["S", 0.3293, 0.8287, 0.1159], ["Mo", 0.8314, 0.4955, 0.0611], ["S", 0.4974, 0.1626, 0.0064], ["S", 0.4976, 0.1621, 0.1161], ["Mo", 0.9984, 0.8292, 0.0613], ["S", 0.6639, 0.4954, 0.0067], ["S", 0.6649, 0.495, 0.1165], ["Mo", 0.9972, 0.3283, 0.0609], ["S", 0.6645, 0.9959, 0.0064], ["S", 0.6653, 0.9976, 0.1155], ["O", 0.7176, 0.8499, 0.2916], ["O", 0.032, 0.9751, 0.7896], ["B", 0.0239, 0.1864, 0.4867], ["O", 0.9829, 0.5487, 0.5496], ["B", 0.5051, 0.981, 0.2527], ["B", 0.9987, 0.1795, 0.3479], ["O", 0.7685, 0.1965, 0.3163], ["B", 0.5049, 0.1957, 0.2713], ["B", 0.4682, 0.1181, 0.7166], ["O", 0.4389, 0.0112, 0.5265], ["B", 0.5701, 0.3014, 0.4276], ["O", 0.5162, 0.9054, 0.2168], ["B", 0.4824, 0.4084, 0.636], ["B", 0.263, 0.2579, 0.4735], ["N", 0.649, 0.0643, 0.5037], ["B", 0.4138, 0.7565, 0.5841], ["O", 0.0165, 0.2957, 0.3232], ["B", 0.3875, 0.2806, 0.8702], ["O", 0.8651, 0.9009, 0.5378], ["B", 0.1278, 0.4918, 0.855], ["O", 0.3554, 0.5364, 0.4735], ["B", 0.6705, 0.2109, 0.4229], ["O", 0.6168, 0.9807, 0.3533], ["B", 0.4317, 0.1883, 0.7996], ["B", 0.173, 0.1407, 0.3964], ["B", 0.9287, 0.5836, 0.6901], ["B", 0.2163, 0.4569, 0.4867], ["O", 0.177, 0.9365, 0.7345], ["O", 0.3234, 0.7774, 0.4528], ["B", 0.0393, 0.8611, 0.6151], ["B", 0.3822, 0.3037, 0.5516], ["O", 0.2719, 0.7216, 0.5864], ["N", 0.8643, 0.0495, 0.3423], ["O", 0.7761, 0.5888, 0.43], ["B", 0.9232, 0.9221, 0.4939], ["O", 0.5909, 0.6922, 0.229], ["B", 0.2796, 0.777, 0.8778], ["O", 0.6421, 0.1364, 0.6113], ["B", 0.1152, 0.7316, 0.8429], ["B", 0.5252, 0.463, 0.8009], ["O", 0.884, 0.1403, 0.8108], ["O", 0.4112, 0.8161, 0.8922], ["B", 0.638, 0.5452, 0.438], ["O", 0.153, 0.4829, 0.6238], ["O", 0.6113, 0.5265, 0.6385], ["B", 0.2723, 0.0167, 0.8557], ["N", 0.7712, 0.8733, 0.8022], ["O", 0.5553, 0.1231, 0.2477], ["B", 0.4703, 0.733, 0.8839], ["B", 0.6952, 0.7409, 0.2613], ["O", 0.4055, 0.6411, 0.608], ["O", 0.9079, 0.1922, 0.4977], ["B", 0.3838, 0.777, 0.4109], ["N", 0.9069, 0.3008, 0.6236], ["O", 0.3768, 0.8458, 0.3717], ["N", 0.1657, 0.6377, 0.8601], ["B", 0.7669, 0.0083, 0.8051], ["O", 0.5919, 0.6356, 0.4475], ["N", 0.2184, 0.8643, 0.8659], ["O", 0.1354, 0.0742, 0.2973], ["O", 0.0006, 0.3865, 0.8366], ["B", 0.1287, 0.8966, 0.4097], ["B", 0.5797, 0.1761, 0.646], ["B", 0.5419, 0.9732, 0.5371], ["B", 0.9495, 0.6851, 0.7697], ["O", 0.5405, 0.1543, 0.8118], ["O", 0.8305, 0.6127, 0.673], ["O", 0.2206, 0.9226, 0.4454], ["O", 0.6419, 0.0051, 0.7976], ["O", 0.4418, 0.9099, 0.293], ["N", 0.0114, 0.752, 0.4046], ["B", 0.3373, 0.4738, 0.8901], ["B", 0.5745, 0.4165, 0.3115], ["N", 0.9311, 0.867, 0.3218], ["O", 0.0115, 0.7056, 0.813], ["O", 0.4218, 0.6074, 0.9058], ["O", 0.7974, 0.5398, 0.592], ["B", 0.9674, 0.5364, 0.318], ["O", 0.1254, 0.7269, 0.4976], ["N", 0.2838, 0.0622, 0.8064], ["O", 0.3082, 0.3009, 0.2708], ["O", 0.8709, 0.0809, 0.5856], ["O", 0.9695, 0.9462, 0.8987], ["B", 0.9128, 0.9838, 0.577], ["O", 0.5796, 0.7849, 0.8539], ["B", 0.2632, 0.603, 0.6093], ["N", 0.3282, 0.1354, 0.8871], ["B", 0.536, 0.094, 0.4918], ["O", 0.993, 0.5318, 0.6618], ["N", 0.0097, 0.9758, 0.6096], ["O", 0.4208, 0.3428, 0.6782], ["O", 0.9208, 0.4254, 0.289], ["B", 0.224, 0.81, 0.4658], ["B", 0.8964, 0.7359, 0.2987], ["O", 0.6967, 0.3047, 0.6603], ["B", 0.7467, 0.0738, 0.3367], ["N", 0.1628, 0.3058, 0.4845], ["B", 0.7459, 0.5583, 0.6339], ["O", 0.0138, 0.5443, 0.3651], ["O", 0.5143, 0.4587, 0.7517], ["B", 0.1629, 0.9939, 0.777], ["B", 0.8359, 0.9186, 0.3193], ["B", 0.462, 0.6223, 0.4439], ["O", 0.0121, 0.0565, 0.4774], ["O", 0.8686, 0.7453, 0.763], ["O", 0.1381, 0.5115, 0.5034], ["O", 0.4549, 0.1096, 0.6681], ["N", 0.7864, 0.6825, 0.2648], ["B", 0.7636, 0.2568, 0.6287], ["O", 0.3759, 0.3763, 0.8985], ["B", 0.8945, 0.8678, 0.7852], ["O", 0.2138, 0.4376, 0.8677], ["O", 0.0513, 0.2006, 0.6415], ["O", 0.5436, 0.4033, 0.4395], ["B", 0.9312, 0.6189, 0.5749], ["O", 0.0048, 0.7606, 0.5821], ["O", 0.5267, 0.864, 0.5635], ["B", 0.0727, 0.976, 0.3326], ["O", 0.9682, 0.6066, 0.7364], ["O", 0.5631, 0.4915, 0.3408], ["B", 0.7779, 0.1403, 0.4793], ["O", 0.599, 0.5997, 0.819], ["O", 0.1355, 0.0766, 0.6834], ["O", 0.5932, 0.3374, 0.2807], ["N", 0.9709, 0.6688, 0.3156], ["B", 0.9385, 0.2428, 0.845], ["B", 0.0176, 0.4418, 0.6372], ["N", 0.4153, 0.3442, 0.5936], ["B", 0.069, 0.0869, 0.6446], ["O", 0.1088, 0.2086, 0.3774], ["N", 0.5478, 0.1761, 0.4525], ["B", 0.944, 0.1925, 0.6152], ["B", 0.1385, 0.9553, 0.691], ["B", 0.0026, 0.6656, 0.3656], ["B", 0.4801, 0.913, 0.3386], ["B", 0.9021, 0.3034, 0.3088], ["O", 0.4474, 0.2178, 0.742], ["O", 0.7755, 0.1852, 0.4327], ["O", 0.9249, 0.193, 0.8904], ["O", 0.5153, 0.0425, 0.7388], ["B", 0.4618, 0.3475, 0.7227], ["O", 0.6635, 0.3056, 0.3921], ["B", 0.2703, 0.1696, 0.2852], ["O", 0.1056, 0.8577, 0.6561], ["N", 0.1415, 0.0058, 0.3782], ["O", 0.3682, 0.1277, 0.2853], ["O", 0.3505, 0.2574, 0.5086], ["N", 0.4563, 0.3248, 0.8243], ["B", 0.5686, 0.0697, 0.7852], ["B", 0.8931, 0.7184, 0.4343], ["O", 0.4513, 0.7024, 0.409], ["B", 0.0904, 0.5998, 0.5172], ["B", 0.6491, 0.7444, 0.823], ["O", 0.2682, 0.2008, 0.4321], ["O", 0.8962, 0.8108, 0.467], ["H", 0.5458, 0.7485, 0.2272], ["H", 0.56, 0.9586, 0.1885], ["H", 0.2378, 0.3276, 0.275], ["H", 0.7637, 0.5964, 0.2457], ["H", 0.3101, 0.1198, 0.9221], ["H", 0.9588, 0.0276, 0.8945], ["H", 0.9653, 0.2647, 0.9142], ["H", 0.9145, 0.9008, 0.9263]]}, "structure_after_r2scan": {"lattice_angstrom": [[11.0, 0.0, 0.0], [-5.5, 9.526, 0.0], [0.0, 0.0, 28.329]], "sites_fractional": [["Mo", 0.1687, 0.7334, 0.0674], ["S", 0.8357, 0.4005, 0.0125], ["S", 0.8357, 0.4003, 0.1228], ["Mo", 0.3355, 0.0669, 0.0676], ["S", 0.002, 0.7335, 0.0124], ["S", 0.0025, 0.7336, 0.1227], ["Mo", 0.1692, 0.2332, 0.0679], ["S", 0.8349, 0.8995, 0.0127], ["S", 0.8359, 0.9002, 0.123], ["Mo", 0.3355, 0.5668, 0.0677], ["S", 0.0027, 0.2335, 0.0127], ["S", 0.0022, 0.2335, 0.1228], ["Mo", 0.5019, 0.8999, 0.0675], ["S", 0.1692, 0.5668, 0.0123], ["S", 0.1687, 0.567, 0.1227], ["Mo", 0.5022, 0.4002, 0.0677], ["S", 0.1689, 0.067, 0.0124], ["S", 0.1691, 0.0665, 0.1229], ["Mo", 0.6688, 0.7334, 0.0681], ["S", 0.3349, 0.3995, 0.0129], ["S", 0.3358, 0.4002, 0.123], ["Mo", 0.8357, 0.0664, 0.0676], ["S", 0.5027, 0.7333, 0.0128], ["S", 0.5016, 0.7337, 0.1228], ["Mo", 0.669, 0.234, 0.0676], ["S", 0.3355, 0.9, 0.0123], ["S", 0.3352, 0.9, 0.1226], ["Mo", 0.8356, 0.5669, 0.0677], ["S", 0.5025, 0.2338, 0.0124], ["S", 0.502, 0.2335, 0.1227], ["Mo", 0.0024, 0.9002, 0.0676], ["S", 0.6689, 0.5671, 0.0126], ["S", 0.6688, 0.5665, 0.123], ["Mo", 0.0023, 0.4004, 0.0676], ["S", 0.669, 0.0669, 0.0124], ["S", 0.669, 0.0671, 0.1223], ["O", 0.6916, 0.8451, 0.2944], ["O", 0.0512, 0.9092, 0.8002], ["B", 0.0023, 0.2028, 0.481], ["O", 0.9687, 0.5409, 0.5434], ["B", 0.5013, 0.0314, 0.2558], ["B", 0.9679, 0.1785, 0.3499], ["O", 0.7337, 0.1859, 0.315], ["B", 0.4673, 0.2301, 0.2626], ["B", 0.5002, 0.0633, 0.7177], ["O", 0.4295, 0.0241, 0.5207], ["B", 0.5431, 0.3172, 0.4225], ["O", 0.5432, 0.957, 0.2288], ["B", 0.4777, 0.3566, 0.6392], ["B", 0.2444, 0.2645, 0.4738], ["N", 0.6349, 0.0782, 0.492], ["B", 0.4147, 0.7562, 0.5678], ["O", 0.981, 0.2946, 0.3261], ["B", 0.4173, 0.2182, 0.8736], ["O", 0.9199, 0.9035, 0.5315], ["B", 0.1653, 0.4312, 0.8586], ["O", 0.343, 0.5386, 0.4679], ["B", 0.6429, 0.2283, 0.414], ["O", 0.5858, 0.9707, 0.353], ["B", 0.4539, 0.1261, 0.8014], ["B", 0.152, 0.1471, 0.396], ["B", 0.9416, 0.5615, 0.6831], ["B", 0.2026, 0.4645, 0.4809], ["O", 0.189, 0.9118, 0.7343], ["O", 0.3082, 0.794, 0.4505], ["B", 0.04, 0.8432, 0.6171], ["B", 0.3667, 0.2911, 0.5538], ["O", 0.2737, 0.7186, 0.5759], ["N", 0.8362, 0.0462, 0.3439], ["O", 0.7558, 0.6046, 0.4193], ["B", 0.9236, 0.9356, 0.4848], ["O", 0.5622, 0.6894, 0.2321], ["B", 0.3037, 0.7124, 0.8826], ["O", 0.6705, 0.1096, 0.6066], ["B", 0.1544, 0.6713, 0.8406], ["B", 0.5407, 0.3982, 0.8026], ["O", 0.9114, 0.0756, 0.8161], ["O", 0.4273, 0.7432, 0.9027], ["B", 0.619, 0.5642, 0.4291], ["O", 0.1704, 0.4796, 0.6119], ["O", 0.6019, 0.4802, 0.6438], ["B", 0.3025, 0.954, 0.8576], ["N", 0.7893, 0.8082, 0.8101], ["O", 0.5322, 0.1646, 0.2432], ["B", 0.4887, 0.6657, 0.8888], ["B", 0.6704, 0.7392, 0.2634], ["O", 0.4155, 0.6401, 0.5878], ["O", 0.8923, 0.2236, 0.4853], ["B", 0.3529, 0.7825, 0.4066], ["N", 0.9303, 0.2942, 0.6141], ["O", 0.3434, 0.8544, 0.3683], ["N", 0.1959, 0.5752, 0.862], ["B", 0.7904, 0.9462, 0.8107], ["O", 0.5737, 0.6567, 0.4363], ["N", 0.2488, 0.802, 0.8668], ["O", 0.1025, 0.0853, 0.2961], ["O", 0.0425, 0.323, 0.8389], ["B", 0.1143, 0.9062, 0.4062], ["B", 0.608, 0.1398, 0.6442], ["B", 0.5327, 0.9825, 0.5251], ["B", 0.9831, 0.6345, 0.7678], ["O", 0.5637, 0.0937, 0.8135], ["O", 0.8299, 0.5792, 0.6738], ["O", 0.1995, 0.9342, 0.4444], ["O", 0.6701, 0.9494, 0.8008], ["O", 0.4243, 0.9696, 0.2957], ["N", 0.002, 0.7594, 0.4002], ["B", 0.3777, 0.4159, 0.897], ["B", 0.5347, 0.4438, 0.3106], ["N", 0.9113, 0.8695, 0.3213], ["O", 0.0668, 0.6466, 0.8047], ["O", 0.4672, 0.5492, 0.9132], ["O", 0.7864, 0.5199, 0.5916], ["B", 0.9431, 0.5367, 0.3158], ["O", 0.1071, 0.7361, 0.4956], ["N", 0.3075, 0.9994, 0.8085], ["O", 0.2581, 0.3281, 0.2791], ["O", 0.9374, 0.1025, 0.5703], ["O", 0.003, 0.9074, 0.9171], ["B", 0.9591, 0.9887, 0.5698], ["O", 0.5713, 0.7102, 0.85], ["B", 0.2744, 0.6003, 0.5952], ["N", 0.3621, 0.0723, 0.8894], ["B", 0.5203, 0.1093, 0.4848], ["O", 0.0042, 0.5268, 0.6478], ["N", 0.0226, 0.9642, 0.6103], ["O", 0.431, 0.2728, 0.6797], ["O", 0.8817, 0.419, 0.2895], ["B", 0.2054, 0.8223, 0.4641], ["B", 0.8776, 0.7397, 0.2975], ["O", 0.7155, 0.2771, 0.6552], ["B", 0.716, 0.0659, 0.3369], ["N", 0.146, 0.3142, 0.4834], ["B", 0.739, 0.5253, 0.636], ["O", 0.9994, 0.5486, 0.3616], ["O", 0.5239, 0.3933, 0.7533], ["B", 0.1821, 0.9426, 0.7815], ["B", 0.8117, 0.9164, 0.321], ["B", 0.4375, 0.6285, 0.4358], ["O", 0.9785, 0.0705, 0.4694], ["O", 0.8893, 0.6806, 0.7724], ["O", 0.1295, 0.5285, 0.4924], ["O", 0.4918, 0.0585, 0.6692], ["N", 0.7639, 0.6839, 0.2648], ["B", 0.7858, 0.2386, 0.6216], ["O", 0.4107, 0.3132, 0.904], ["B", 0.9144, 0.8026, 0.7946], ["O", 0.2544, 0.3843, 0.8748], ["O", 0.0541, 0.1826, 0.644], ["O", 0.5253, 0.4232, 0.4364], ["B", 0.9194, 0.6026, 0.5741], ["O", 0.9967, 0.7402, 0.585], ["O", 0.5213, 0.8672, 0.5466], ["B", 0.0509, 0.9845, 0.3308], ["O", 0.9952, 0.5741, 0.7274], ["O", 0.5271, 0.5149, 0.3424], ["B", 0.7614, 0.1618, 0.4671], ["O", 0.6153, 0.5347, 0.8206], ["O", 0.122, 0.0471, 0.6887], ["O", 0.5494, 0.3678, 0.2779], ["N", 0.9563, 0.6739, 0.3119], ["B", 0.9703, 0.1806, 0.8492], ["B", 0.0344, 0.4369, 0.626], ["N", 0.4012, 0.3079, 0.5971], ["B", 0.0697, 0.067, 0.6477], ["O", 0.082, 0.2111, 0.3781], ["N", 0.5267, 0.1942, 0.447], ["B", 0.9774, 0.1925, 0.6079], ["B", 0.1373, 0.9315, 0.6938], ["B", 0.9933, 0.6728, 0.3613], ["B", 0.4526, 0.9312, 0.3379], ["B", 0.8658, 0.2984, 0.3098], ["O", 0.4726, 0.1577, 0.7434], ["O", 0.7517, 0.2063, 0.4211], ["O", 0.9491, 0.1346, 0.8954], ["O", 0.549, 0.9886, 0.7397], ["B", 0.4765, 0.2827, 0.7242], ["O", 0.6258, 0.3176, 0.3835], ["B", 0.2285, 0.1932, 0.2814], ["O", 0.1026, 0.8352, 0.6582], ["N", 0.1258, 0.016, 0.3754], ["O", 0.3258, 0.1588, 0.2663], ["O", 0.3306, 0.2634, 0.5094], ["N", 0.4775, 0.2619, 0.8264], ["B", 0.5963, 0.0123, 0.787], ["B", 0.8763, 0.7311, 0.4249], ["O", 0.4067, 0.6966, 0.4014], ["B", 0.0747, 0.6049, 0.5109], ["B", 0.658, 0.677, 0.8246], ["O", 0.2474, 0.2055, 0.4322], ["O", 0.8761, 0.8314, 0.4529], ["H", 0.5168, 0.7453, 0.2331], ["H", 0.5939, 0.0067, 0.2007], ["H", 0.1882, 0.3461, 0.2928], ["H", 0.7429, 0.5996, 0.2449], ["H", 0.35, 0.0557, 0.9246], ["H", 0.9926, 0.9859, 0.907], ["H", 0.9878, 0.2083, 0.9187], ["H", 0.9082, 0.8301, 0.9177]]}, "definitions": "The barrier for holes is the channel's valence edge less the insulator's, and that for electrons is the insulator's conduction edge less the channel's. By our own rule, the glass's valence edge passes over one filled level for every 20 anions, which in oxides usually puts it 0.2 to 0.7 eV under the highest, and with nitrogen can put it further. Its conduction edge passes over up to as many empty levels that are spread over fewer than ten atoms.", "run_times": ["r²SCAN and HSE06 on the channel in our DFT code, 2 runs (3 to 12 atoms): 8 to 30 s each on 16 vCPUs (AMD EPYC, Intel Xeon).", "melt, quench and vibrations of the glass with PET-MAD, 6 runs (137 atoms): 1,628 to 3,449 s each on 4 vCPUs (AMD EPYC, Intel Xeon).", "r²SCAN relaxation of the glass in our DFT code, 6 runs (137 atoms): 357 to 791 s each on 16 vCPUs (AMD EPYC, Intel Xeon).", "levels of the glass in our DFT code, once with HSE06 and twice with dielectric-dependent PBE0, 6 runs (137 atoms): 206 to 301 s each on 16 vCPUs (AMD EPYC).", "melt and quench of the film with PET-MAD, 16 runs (163 atoms): 1,850 to 3,178 s each on 4 vCPUs (AMD EPYC).", "relaxation of the sheet on the film with PET-MAD and D3, 16 runs (199 atoms): 278 to 2,195 s each on 4 vCPUs (AMD EPYC, Intel Xeon).", "r²SCAN+rVV10 relaxation of the stack in our DFT code, 16 runs (199 atoms): 59 to 230 s each on 16 vCPUs (AMD EPYC, Intel Xeon)."]}